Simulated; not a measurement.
{"formula": "Tl2PaPuS4", "space_group": "P2/m", "property": "magnetic ground state among collinear orders", "method": {"name": "r²SCAN+rVV10", "program": "dft", "known_error": "On compounds of Ce, Yb and the actinides in our tests, it told rightly whether a magnet has a net moment or is an antiferromagnet in 29 of 41, and gave moments to 30 of 43 that have no magnetic order."}, "notes": ["The moments are spins alone, and a site's is that within a sphere whose radius is about 0.4 of its atom's shortest bond.", "A label such as S2 counts that element's sites, in the structure's order.", "The values with spin–orbit coupling rest on a further run, with no atom moved and the spins started along c. All the others leave it out. A small change in an actinide's spin doesn't show that the coupling matters little.", "Few compounds of Pa have been made, so a missing competing phase is likelier than usual.", "A partly filled 5f shell has several states in r²SCAN, and a calculation can end in one that is up to 0.1 eV per atom above the lowest, with another gap and another ranking of the magnetic orders.", "The moments on protactinium and plutonium are the spins alone, without the orbital moment, which opposes the spin and is usually as large or larger. The real moments on protactinium and plutonium, and their order, may be quite different, or they may vanish. With five 5f electrons plutonium's real moment is about 1 μB at most, and with six it is zero, so a larger spin here doesn't mean a larger real moment.", "r²SCAN puts the filled 5f levels of protactinium and plutonium too high and the empty ones too low, which can close a gap.", "r²SCAN+rVV10 can give a metal moments that are too large, or that the real one lacks, and can choose the wrong order."], "caution": "Some of these results are doubtful; see the notes after them.", "values": {"magnetic_order": "antiferromagnetic", "kind_of_order_is_decided_in_this_method": false, "net_moment_μB_per_formula_unit": 0.0, "site_moments_μB": {"Pa": [1.03, -1.03], "Pu": [4.95, -4.95], "S2": [0.04, -0.04]}, "with_spin_orbit": {"sizes_of_spin_moments_μB": {"Pa": 0.92, "Pu": 4.73}}, "without_it_on_the_same_k_points": {"sizes_of_spin_moments_μB": {"Pa": 1.03, "Pu": 4.95}}, "list_of_orders": [{"order": "the ground state's order (spins opposed in none of the Pa–Pa pairs at 4.03 Å, none of the Pa–Pu pairs at 4.04 Å and all of the Pa–Pa pairs at 7.88 Å)", "energy_meV_per_magnetic_atom": -3.4}, {"order": "spins opposed in none of the Pa–Pa pairs at 4.03 Å, none of the Pa–Pu pairs at 4.04 Å and half of the Pa–Pa pairs at 7.88 Å", "energy_meV_per_magnetic_atom": -1.7}, {"order": "parallel spins", "energy_meV_per_magnetic_atom": 0}, {"order": "spins opposed in all of the Pa–Pa pairs at 4.03 Å, half of the Pa–Pu pairs at 4.04 Å and none of the Pa–Pa pairs at 7.88 Å", "energy_meV_per_magnetic_atom": 66}]}, "structure": {"cell": {"a": 7.014, "b": 4.031, "c": 7.873, "beta": 107.11}, "sites": [["Tl", "1a", 0, 0, 0], ["Tl", "1e", 0.5, 0.5, 0], ["Pa", "1f", 0, 0.5, 0.5], ["Pu", "1g", 0.5, 0, 0.5], ["S", "2m", 0.2266, 0, 0.7015], ["S", "2n", 0.2564, 0.5, 0.2973]], "relaxed_in": "r²SCAN+rVV10", "starting_structure": "a calculated one from the Alexandria database"}, "ground_state": {"method": "r²SCAN+rVV10", "program": "dft", "energy_above_hull_meV_per_atom": 92}, "notes_on_the_results": {"notes": ["By their coarse meshes of k-points, the list's energies can be several meV off.", "The magnetic order is undecided, since the lowest states are too close to rank with confidence. One of them has a net moment of 7.0 μB per formula unit, and the values are for another. Spins are parallel out to 7.01 Å, and opposed in all of the Pa–Pa pairs at 7.87 Å and in all of the Pu–Pu pairs at 7.87 Å. The spins form alternating (001) layers, 7.5 Å apart.", "This is the lowest state found from 12 collinear starts. The list's distances and energies, per Pa or Pu atom, are from rougher runs with fewer k-points, on the structure relaxed from parallel spins. With the two compared states relaxed and with the full k-points, this state lies 3.4 meV per Pa or Pu atom below parallel spins. The list leaves out further states, from +52 up.", "Spin–orbit coupling takes the ground state's density of states at the Fermi level from 0.30 to 0.42 per eV per atom."]}}